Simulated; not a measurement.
{"material": "amorphous Si₇₉B₂₁ oxynitride with 18% N", "nominal_atomic_percent": {"B": 7.67, "N": 11.43, "O": 52.06, "Si": 28.85}, "how_its_cells_were_made": "The learned potential PET-MAD-S 1.6 cooled 6 melts of about 103 atoms (starting temperature 4200 to 4500 K) at 110 to 120 K/ps, with its pressure corrected to DFT's, to 45% of their starting temperature, and then to 300 K in a few ps. VASP, in r²SCAN+rVV10 without spin, then relaxed each glass's atoms and volume at 0 K. Springs kept the hot anions from pairing. So fast a quench leaves more disorder than a real glass has, and the composition may really crystallise or unmix.", "caution": "Some of these results are doubtful; see the notes after them.", "cell": "Number 1 of 6. One cell's values scatter about the glass's.", "atoms_in_the_cell": {"B": 8, "N": 12, "O": 54, "Si": 30}, "structure": {"method": "A learned potential's quench, last relaxed in r²SCAN+rVV10 by our DFT code.", "cubic_cell_side_angstrom": 11.384, "positions_angstrom": {"B": [[1.87, 8.5, 2.25], [0.06, 2.05, 3.04], [7.32, 4.17, 10.4], [6.87, 10.39, 2.05], [8.25, 11.06, 6.26], [0.05, 6.71, 9.78], [4.19, 5.78, 0.82], [2.4, 10.09, 0.42]], "N": [[0.62, 0.16, 6.53], [1.33, 10.17, 10.8], [2.59, 8.73, 1.1], [2.38, 6.73, 7.5], [3.88, 3.31, 3.65], [1.59, 4.11, 9.62], [7.79, 4.91, 4.91], [5.45, 5.42, 4.27], [1.13, 8.3, 3.27], [2.83, 5.76, 0.29], [0.57, 3.77, 0.69], [7.09, 0.5, 5.93]], "O": [[11.14, 1.04, 11.22], [1.07, 6.19, 5.18], [8.37, 4.03, 9.55], [1.89, 9.4, 8.12], [7.08, 10.6, 3.39], [5.54, 1.28, 3.93], [9.51, 4.94, 1.11], [8.78, 7.48, 0.46], [1.94, 1.64, 8.45], [4.75, 1.86, 1.54], [9.96, 9.96, 11.22], [0.93, 1.55, 2.08], [0.47, 6.26, 11.01], [5.9, 3.11, 6.09], [7.5, 6.02, 2.33], [11.03, 5.82, 8.85], [6.02, 1.6, 8.26], [4.04, 2.89, 9.4], [7.79, 9.76, 1.27], [6.56, 3.46, 2.85], [3.15, 4.62, 5.84], [4.72, 7.04, 0.48], [9.28, 0.13, 7.03], [10.08, 8.04, 4.63], [3.0, 8.94, 5.8], [3.27, 11.08, 0.7], [7.29, 5.27, 11.22], [4.73, 4.99, 1.75], [0.93, 4.41, 7.03], [8.56, 7.32, 6.52], [8.21, 2.56, 7.32], [4.9, 10.4, 4.88], [6.35, 3.22, 10.45], [2.41, 2.09, 5.84], [0.08, 1.46, 4.25], [10.56, 3.2, 8.52], [5.71, 10.8, 1.45], [6.59, 5.57, 6.98], [10.13, 8.92, 2.19], [0.15, 8.04, 9.52], [8.27, 9.78, 5.75], [2.85, 8.08, 10.03], [10.51, 9.24, 6.96], [2.77, 5.85, 3.22], [2.24, 11.07, 4.43], [11.04, 10.35, 4.2], [1.38, 3.85, 4.12], [10.5, 3.02, 2.74], [5.18, 0.81, 10.61], [0.08, 5.57, 2.7], [3.34, 11.36, 6.82], [10.93, 10.95, 9.0], [9.2, 4.95, 7.23], [2.22, 1.96, 11.06]], "Si": [[1.5, 8.92, 9.64], [2.73, 3.33, 4.9], [6.19, 11.34, 4.54], [1.43, 4.93, 11.14], [6.16, 4.68, 5.67], [2.4, 8.26, 7.1], [0.32, 4.37, 8.5], [10.97, 8.86, 3.55], [0.67, 0.06, 4.79], [5.44, 2.12, 9.68], [5.22, 2.49, 2.96], [3.4, 10.49, 5.44], [4.14, 4.98, 3.29], [10.81, 4.34, 1.83], [1.92, 5.56, 6.44], [9.05, 3.64, 8.15], [3.17, 7.45, 0.08], [2.06, 0.99, 6.99], [2.47, 2.65, 9.6], [8.28, 5.98, 0.9], [6.95, 4.98, 3.44], [6.79, 1.95, 6.87], [10.71, 10.81, 7.41], [4.72, 0.45, 0.74], [0.84, 2.07, 0.54], [9.17, 9.01, 0.92], [8.15, 5.78, 6.35], [1.28, 5.45, 3.77], [9.38, 8.59, 5.97], [11.14, 10.91, 10.61]]}}, "density": {"method": "The volume that VASP's r²SCAN+rVV10 gave after the learned potential's quench.", "known_error": "It was 4% from the measured density (root mean square) in 45 oxide glasses and dense films.", "g_per_cm3": 2.21}, "thermal_conductivity": {"method": "Calculated by the harmonic theory of Allen and Feldman, in r²SCAN+rVV10 without spin, by our plane-wave PAW DFT code. That relaxed the cell's atoms again at its volume, to 0.003 eV/Å, and found its force constants by perturbation theory, at 500 eV and Γ. They were interpolated to 4×4×4 wavevectors, with the long-ranged forces of the Born charges. A mode's diffusivity sums its couplings to the others by the heat flux, and we gave that sum's delta function a Gaussian's standard deviation of 1.6 meV, which is four spacings of the lower half of the modes. The modes have Bose–Einstein statistics, and the structure is frozen at every temperature. Anharmonicity, the long free paths of sound waves, any electrons' heat and a film's interfaces are left out.", "known_error": "It usually reads low, and it failed its check on films. For about 55 bulk oxide glasses at room temperature, it gave a median 0.8 of the measured value, and 0.65 to 1.1 for eight in ten. About a quarter of those were measured as diffusivities, which we multiplied by our own heat capacities. For 19 oxide and nitride films the median was 0.8 too, but that range was 0.5 to 1.6, and it predicted the changes between one laboratory's films no better than assuming none. In–Zn and In–Ga–Zn oxides read 0.45 to 0.75, and no oxide of Hf or Zr could be checked. Other temperatures are nearly unchecked, and the cold values can be much lower still, as Si₃N₄'s was at 100 K.", "at_300_k_w_per_m_k": 0.821, "along_x_y_and_z_at_300_k_w_per_m_k": [0.745, 0.847, 0.871], "by_temperature_w_per_m_k": {"100 K": 0.377, "150 K": 0.542, "200 K": 0.663, "250 K": 0.752, "300 K": 0.821, "400 K": 0.918, "500 K": 0.98, "600 K": 1.02}}, "dielectric_response": {"method": "Perturbation theory in r²SCAN+rVV10 by our DFT code, on a shifted 2×2×2 mesh, with the ions' part from the harmonic modes at Γ. One soft mode can dominate that part in a cell.", "known_error": "These weren't themselves checked against measurements. In 356 oxide cells both constants were a median 2% above those of a method in VASP, whose static constant erred by about 25% against measured oxides. That one was 1.6 to 1.8 times too high for five of nine films with much La or Zr, and only 0.4 to 0.6 of the four highest measured constants, those of Nb₂O₅, SrTa₂O₆, LaLuO₃ and a bismuth borate.", "electronic_dielectric_constant": 2.34, "static_dielectric_constant": 4.11, "mean_born_charges_e": {"B": 2.12, "N": -1.88, "O": -1.66, "Si": 3.18}}, "notes_on_the_results": {"caution": ["In this cell, as last relaxed in r²SCAN+rVV10 by our DFT code, boron has only two neighbours within 2 Å at 1 of 8 sites. The learned potential's fast quench often leaves such atoms, which a real glass needn't have. In r²SCAN+rVV10, cells with them typically have a harmonic mode at 1,800 to 2,100 cm⁻¹, which cells without them lack."]}, "run_times": ["r²SCAN+rVV10 relaxation, perturbation theory with a field and Allen–Feldman sums in our DFT code (104 atoms): 472 s on 16 vCPUs (AMD EPYC)."]}